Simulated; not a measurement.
{"material": "amorphous SiO₂/largely crystalline HfO₂ with an oxide layer of 75% Ta and 25% Lu", "family": "dipole layers between amorphous silica and largely crystalline hafnia", "design": {"dopant": "Lu", "codopant": "Ta", "share": 75}, "added_cations_1e14_per_cm2": {"Lu": 1.81, "Ta": 5.44}, "method": "Learned potentials made this structure. NEP89 quenched the two films, and PET-MAD relaxed them, and then, with every mass set to 25 u, melted the middle of the stack at 5000 K, held it at 3200 K for 4.5 ps, cooled it to 1400 K in 9 ps and then to 100 K, and relaxed it. r²SCAN at 500 eV (PAW, Γ point, dipole correction) then relaxed it for up to 12 steps, towards 0.12 eV/Å. Atoms tagged 0 stayed where the potentials put them, and those tagged 2 moved as one body. The undoped stacks' and crystalline oxides' values were calculated beforehand in the DFT code, with the same PAW files. A threshold shift is the vacuum step of a blank, which is the same stack with a layer of HfO₂, less this stack's.", "check_against_measurements": "This method missed its check: for six elements, differences between mean shifts were 0.32 V off, where 0.25 was allowed and predicting no change gives 0.44. That supports a large change's direction, and not its size. The other quantities are unchecked. No measured shift was compared for Lu.", "limits": "There is no silicon channel, gate metal or fixed charge, and the layer was put at the interface by hand. The potentials have no explicit long-range electrostatics. PET-MAD's energies favour large dipoles more than r²SCAN's do, so it probably exaggerates differences between layers. The slab's free faces can set its gap. The melt's height is fixed by an assumed volume for each oxide, which the added thickness mostly repeats.", "note": "This is one small glass. Its step scatters from glass to glass by 0.6 to 1.2 V, depending on the layer, so only the mean of many is a prediction. A state's shares are as the DFT code divides it among the atoms, and another division would give other shares.", "zero_of_the_shifts": "The blank only adds HfO₂ to HfO₂, which should shift nothing, yet its vacuum step lies 0.26 ± 0.05 V from that of the stack with no layer, for an unknown cause. So the zero of these shifts is unsure by about that much, and those from the blank were mostly more negative than the measured ones.", "threshold_shift_of_all_cells_V": {"mean": 0.035, "standard_error": 0.078, "cells": 127, "mean_from_the_stack_with_no_layer": 0.296}, "r2SCAN": {"vacuum_step_hafnia_less_silica_eV": -1.025, "slab_gap_eV": 3.892, "highest_filled_state_shares": {"Si": 0.0, "O": 0.95, "Hf": 0.04, "Ta": 0.01, "Lu": 0.0}, "lowest_empty_state_shares": {"Si": 0.02, "O": 0.36, "Hf": 0.09, "Ta": 0.53, "Lu": 0.01}, "threshold_shift_V": -0.448, "largest_force_left_eV_per_angstrom": 0.083, "dopants": {"Lu": {"effective_coordination_number": 5.65, "oxygen_bond_angstrom": 2.244, "share_of_its_oxygens_on_Si": 0.08, "share_of_its_oxygens_on_Hf": 0.67}, "Ta": {"effective_coordination_number": 5.01, "oxygen_bond_angstrom": 1.938, "share_of_its_oxygens_on_Si": 0.3, "share_of_its_oxygens_on_Hf": 0.52}}, "Si_O_Si_bridges": 43, "oxygens_on_one_Si": 10, "O_O_bonds": 0}, "structure_from_the_learned_potentials": {"cell_angstrom": [10.5, 10.5, 30.0], "elements": "Si Si O O O O O Si O O Si O O O Si O O O Si O O Si Si O O O O Si O O O O Si O Si O Si O Si O O O O O Si O Si Si Si O O Si Si O O O O O O Si O O O O O Si O Si Si O Si O O O O Hf O Hf Hf Hf O O O O O O Hf Hf Hf O O O Hf Hf Hf O O O O O Hf O O O O Hf Hf O O Hf O Hf O O O Hf Hf O O O Hf Hf O O Hf O Hf Hf O Hf O Hf O O O O O O O O O O O O O Ta Lu Ta O O O O O O O Ta O Ta O Lu Ta O O O O Ta O O O O", "tags": "00011101010000001100100100011011000111101101111110000000010110110001011022212212211211211212211211212222111122221212121212111122212211111111222211111111111111111111111111", "positions_angstrom": [[7.484, 8.54, 6.456], [7.099, 0.85, 6.444], [1.597, 6.34, 6.113], [5.916, 0.581, 12.438], [4.35, 3.103, 10.334], [9.09, 8.585, 11.64], [4.735, 9.194, 9.122], [2.969, 8.538, 13.64], [6.748, 2.186, 5.578], [8.492, 0.583, 11.648], [2.865, 2.581, 6.58], [6.34, 3.605, 7.688], [8.898, 7.745, 6.502], [1.711, 3.65, 6.144], [1.023, 4.974, 6.755], [5.766, 0.5, 7.344], [1.136, 4.698, 13.003], [5.136, 6.064, 13.879], [5.43, 6.338, 6.219], [4.28, 2.982, 5.94], [6.903, 2.525, 10.941], [6.027, 9.98, 8.594], [9.657, 0.68, 8.274], [5.434, 3.961, 12.504], [5.428, 6.012, 7.834], [2.886, 7.628, 8.07], [1.308, 4.886, 8.357], [0.121, 3.402, 13.185], [1.131, 6.306, 10.828], [9.919, 5.189, 6.563], [6.633, 0.193, 9.882], [9.192, 3.557, 13.937], [6.574, 5.019, 8.471], [10.076, 2.051, 9.069], [5.82, 3.424, 6.147], [1.684, 3.202, 10.272], [6.962, 0.952, 11.255], [2.362, 2.459, 16.831], [1.153, 6.271, 12.468], [6.456, 7.503, 5.789], [2.884, 0.966, 10.55], [9.927, 4.571, 9.964], [7.07, 8.876, 8.004], [2.449, 7.135, 12.944], [5.73, 3.629, 10.968], [6.318, 4.846, 10.056], [5.196, 4.444, 14.018], [2.157, 10.209, 11.279], [9.539, 10.012, 11.016], [3.097, 2.569, 8.18], [2.08, 8.963, 5.984], [1.762, 10.338, 6.814], [2.645, 7.499, 6.465], [8.332, 1.097, 7.464], [2.472, 10.2, 8.258], [7.482, 9.965, 5.644], [10.321, 6.966, 8.514], [2.441, 8.852, 10.419], [4.007, 6.961, 5.776], [0.456, 5.754, 9.46], [2.813, 9.864, 12.705], [2.395, 1.121, 6.06], [9.465, 10.028, 9.394], [0.968, 2.446, 14.254], [0.201, 0.15, 7.144], [9.241, 6.435, 7.392], [7.943, 5.784, 8.084], [0.069, 3.089, 10.222], [3.154, 8.936, 8.992], [0.557, 10.418, 11.439], [3.005, 2.421, 9.795], [5.884, 4.93, 5.491], [5.588, 4.241, 22.492], [5.59, 7.742, 22.486], [8.116, 0.748, 22.686], [0.457, 7.786, 20.342], [8.113, 7.746, 22.683], [4.332, 0.741, 24.069], [5.467, 0.782, 20.373], [9.581, 4.244, 24.081], [2.862, 7.738, 22.676], [6.997, 8.703, 13.515], [8.907, 4.046, 19.781], [0.341, 0.754, 22.488], [1.663, 8.228, 18.622], [1.662, 9.414, 20.858], [4.333, 4.24, 24.075], [7.803, 2.51, 18.72], [4.261, 5.579, 17.711], [5.621, 2.494, 24.449], [10.024, 6.3, 19.251], [0.337, 4.242, 22.498], [9.582, 7.745, 24.07], [8.312, 4.286, 15.577], [0.266, 4.352, 20.396], [3.182, 2.487, 24.504], [9.663, 9.246, 20.252], [0.353, 7.405, 16.536], [0.373, 9.496, 24.432], [9.308, 1.463, 19.337], [1.75, 9.492, 22.965], [0.339, 7.74, 22.488], [2.866, 0.745, 22.679], [3.183, 9.49, 24.49], [1.274, 4.158, 18.696], [0.079, 0.492, 20.383], [7.945, 5.835, 19.013], [2.51, 5.367, 16.639], [8.432, 6.0, 24.503], [9.585, 0.746, 24.073], [5.592, 0.752, 22.49], [1.746, 2.492, 22.978], [4.039, 2.414, 20.603], [5.621, 9.493, 24.437], [4.099, 3.782, 18.414], [6.998, 5.994, 22.975], [2.661, 2.468, 19.081], [8.113, 4.245, 22.695], [3.771, 3.884, 14.615], [3.183, 5.994, 24.501], [5.77, 7.901, 20.203], [7.0, 9.496, 22.973], [1.268, 2.556, 20.76], [7.139, 7.59, 18.825], [5.159, 10.303, 17.205], [6.745, 2.422, 20.653], [4.33, 7.739, 24.065], [1.745, 5.989, 22.977], [8.434, 9.495, 24.501], [0.413, 5.639, 17.381], [0.372, 5.996, 24.449], [6.997, 2.496, 22.98], [5.573, 6.48, 16.489], [6.642, 4.356, 18.506], [6.702, 9.621, 20.847], [10.241, 2.72, 11.771], [6.82, 5.994, 20.829], [1.413, 5.982, 20.919], [7.885, 6.679, 14.645], [8.508, 2.621, 16.684], [8.434, 2.494, 24.509], [5.621, 5.993, 24.441], [0.373, 2.491, 24.452], [2.862, 4.241, 22.692], [1.62, 0.609, 19.051], [2.094, 3.643, 15.54], [9.598, 1.132, 15.278], [6.116, 10.42, 14.236], [4.728, 8.747, 18.527], [1.954, 8.812, 14.867], [4.164, 9.573, 20.729], [6.262, 9.099, 15.936], [9.597, 9.505, 14.334], [4.911, 0.736, 15.42], [10.332, 6.86, 13.189], [8.894, 8.1, 13.496], [0.174, 10.434, 16.62], [6.066, 7.363, 14.914], [4.512, 8.557, 14.148], [5.303, 4.208, 20.328], [2.978, 9.62, 19.255], [6.428, 4.075, 15.002], [4.033, 0.78, 18.756], [4.45, 6.244, 19.538], [8.837, 5.46, 17.132], [1.328, 9.021, 16.613], [0.283, 4.337, 15.877], [7.61, 0.813, 14.672], [6.474, 0.916, 18.395], [3.044, 9.731, 17.114]]}, "structure_after_r2SCAN": {"cell_angstrom": [10.5, 10.5, 30.0], "elements": "Si Si O O O O O Si O O Si O O O Si O O O Si O O Si Si O O O O Si O O O O Si O Si O Si O Si O O O O O Si O Si Si Si O O Si Si O O O O O O Si O O O O O Si O Si Si O Si O O O O Hf O Hf Hf Hf O O O O O O Hf Hf Hf O O O Hf Hf Hf O O O O O Hf O O O O Hf Hf O O Hf O Hf O O O Hf Hf O O O Hf Hf O O Hf O Hf Hf O Hf O Hf O O O O O O O O O O O O O Ta Lu Ta O O O O O O O Ta O Ta O Lu Ta O O O O Ta O O O O", "tags": "00011101010000001100100100011011000111101101111110000000010110110001011022212212211211211212211211212222111122221212121212111122212211111111222211111111111111111111111111", "positions_angstrom": [[7.484, 8.54, 6.456], [7.099, 0.85, 6.444], [1.597, 6.34, 6.113], [5.927, 0.624, 12.373], [4.373, 3.134, 10.318], [9.145, 8.618, 11.624], [4.735, 9.194, 9.122], [3.04, 8.6, 13.59], [6.748, 2.186, 5.578], [8.517, 0.621, 11.601], [2.865, 2.581, 6.58], [6.34, 3.605, 7.688], [8.898, 7.745, 6.502], [1.711, 3.65, 6.144], [1.023, 4.974, 6.755], [5.766, 0.5, 7.344], [1.198, 4.776, 12.943], [5.278, 6.19, 13.752], [5.43, 6.338, 6.219], [4.28, 2.982, 5.94], [6.934, 2.56, 10.889], [6.027, 9.98, 8.594], [9.657, 0.68, 8.274], [5.466, 3.988, 12.484], [5.428, 6.012, 7.834], [2.886, 7.628, 8.07], [1.308, 4.886, 8.357], [0.183, 3.488, 13.146], [1.154, 6.356, 10.798], [9.919, 5.189, 6.563], [6.654, 0.208, 9.855], [9.249, 3.643, 13.888], [6.574, 5.019, 8.471], [10.076, 2.051, 9.069], [5.82, 3.424, 6.147], [1.702, 3.218, 10.258], [6.989, 0.99, 11.21], [2.392, 2.705, 16.776], [1.224, 6.354, 12.434], [6.456, 7.503, 5.789], [2.922, 0.988, 10.525], [9.945, 4.581, 9.973], [7.07, 8.876, 8.004], [2.548, 7.193, 12.884], [5.754, 3.654, 10.952], [6.332, 4.886, 10.057], [5.271, 4.577, 13.965], [2.176, 10.248, 11.254], [9.567, 10.044, 10.993], [3.097, 2.569, 8.18], [2.08, 8.963, 5.984], [1.762, 10.338, 6.814], [2.645, 7.499, 6.465], [8.332, 1.097, 7.464], [2.472, 10.2, 8.258], [7.482, 9.965, 5.644], [10.321, 6.966, 8.514], [2.444, 8.873, 10.42], [4.007, 6.961, 5.776], [0.465, 5.763, 9.459], [2.822, 9.934, 12.686], [2.395, 1.121, 6.06], [9.472, 10.017, 9.375], [1.036, 2.573, 14.233], [0.201, 0.15, 7.144], [9.241, 6.435, 7.392], [7.943, 5.784, 8.084], [0.089, 3.094, 10.213], [3.154, 8.936, 8.992], [0.58, 10.48, 11.393], [3.029, 2.445, 9.791], [5.884, 4.93, 5.491], [5.626, 4.506, 22.398], [5.628, 8.007, 22.391], [8.153, 1.013, 22.592], [0.497, 8.038, 20.246], [8.15, 8.011, 22.589], [4.369, 1.007, 23.975], [5.515, 1.037, 20.281], [9.619, 4.509, 23.987], [2.899, 8.004, 22.582], [7.107, 8.822, 13.513], [8.944, 4.288, 19.698], [0.379, 1.02, 22.393], [1.721, 8.461, 18.525], [1.708, 9.657, 20.759], [4.371, 4.505, 23.98], [7.846, 2.747, 18.637], [4.255, 5.842, 17.653], [5.659, 2.759, 24.355], [10.055, 6.542, 19.173], [0.375, 4.507, 22.404], [9.619, 8.01, 23.976], [8.387, 4.484, 15.496], [0.302, 4.611, 20.308], [3.22, 2.753, 24.409], [9.72, 9.505, 20.139], [0.312, 7.653, 16.5], [0.411, 9.762, 24.338], [9.366, 1.726, 19.254], [1.788, 9.758, 22.87], [0.377, 8.006, 22.393], [2.903, 1.01, 22.584], [3.22, 9.755, 24.396], [1.302, 4.402, 18.606], [0.124, 0.747, 20.295], [7.986, 6.065, 18.918], [2.514, 5.61, 16.556], [8.47, 6.265, 24.408], [9.623, 1.011, 23.978], [5.63, 1.017, 22.396], [1.784, 2.757, 22.883], [4.079, 2.672, 20.504], [5.659, 9.758, 24.342], [4.115, 4.053, 18.327], [7.035, 6.259, 22.88], [2.696, 2.719, 18.998], [8.151, 4.51, 22.601], [3.823, 4.109, 14.575], [3.221, 6.26, 24.406], [5.844, 8.143, 20.108], [7.038, 9.762, 22.879], [1.309, 2.815, 20.668], [7.192, 7.829, 18.721], [5.199, 10.514, 17.128], [6.791, 2.676, 20.562], [4.368, 8.004, 23.97], [1.783, 6.254, 22.883], [8.472, 9.76, 24.407], [0.435, 5.866, 17.291], [0.41, 6.262, 24.354], [7.035, 2.761, 22.885], [5.594, 6.634, 16.4], [6.679, 4.581, 18.426], [6.742, 9.878, 20.745], [10.289, 2.74, 11.77], [6.876, 6.254, 20.736], [1.452, 6.245, 20.824], [7.97, 6.777, 14.631], [8.572, 2.818, 16.607], [8.472, 2.76, 24.414], [5.659, 6.258, 24.347], [0.411, 2.757, 24.357], [2.9, 4.506, 22.598], [1.662, 0.861, 18.963], [2.13, 3.864, 15.464], [9.632, 1.331, 15.214], [6.162, 10.542, 14.188], [4.768, 8.978, 18.463], [2.064, 8.831, 14.849], [4.194, 9.858, 20.653], [6.272, 9.256, 15.875], [9.698, 9.655, 14.259], [4.957, 0.904, 15.336], [10.441, 6.961, 13.197], [8.998, 8.207, 13.497], [0.243, 10.648, 16.54], [6.136, 7.491, 14.832], [4.598, 8.659, 14.043], [5.35, 4.458, 20.236], [3.022, 9.882, 19.175], [6.502, 4.208, 14.942], [4.077, 1.029, 18.661], [4.5, 6.49, 19.475], [8.882, 5.639, 17.064], [1.37, 9.218, 16.546], [0.32, 4.591, 15.746], [7.66, 0.945, 14.592], [6.517, 1.15, 18.31], [3.092, 9.966, 17.032]]}, "run_times": ["melt and quench of 2 cells with the learned potential PET-MAD, 64 runs (170 atoms): 3,289 to 6,056 s each on 4 vCPUs (AMD EPYC, Intel Xeon).", "r²SCAN relaxation, 127 runs (170 atoms): 133 to 1,243 s each on 16 vCPUs (AMD EPYC, Intel Xeon).", "HSE06 single point, 4 runs (170 atoms): 658 to 1,104 s each on 16 vCPUs (AMD EPYC, Intel Xeon)."]}